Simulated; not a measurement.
{"formula": "Y2FeRuO7", "space_group": "Imma", "property": "lattice thermal conductivity", "of": {"temperature_K": 300}, "method": {"name": "the phonons' Boltzmann equation with three-phonon, four-phonon and isotope scattering but none by electrons or spins, and wave-like tunnelling between branches, on forces from r²SCAN+U", "program": "The DFT code, phono3py 4.13 and FourPhonon 1.3, with our own scripts for the force constants", "known_error": "In our test of r²SCAN near 300 K on 7 crystals with such strongly damped phonons, it was typically a factor of 1.4 from the measured value, and mostly too low. None of those was a metal or a magnet, or held hydrogen."}, "notes": ["Fe and Ru are ordered here on sites with like surroundings, over which a real sample may mix them at random. The conductivity is the ordered model's. Scattering by disorder is left out, so the disordered alloy's may be several times lower, above all where it mixes unlike masses.", "The conductivity is a mean over directions, for the perfect lattice as it is at 0 K, whether or not that survives to this temperature.", "The force constants were fitted to the forces in 64 randomly displaced supercells, without the long-range forces of Born charges, which need a gap.", "The forces are those of the ferrimagnetic state that was calculated, at 0 K. Heat that the spins carry is left out, and so is their scattering of phonons. That scattering would lower the lattice's part, above all where the spins are disordered.", "The strongest bonds set the cubic forces' share, which says little of a loosely held atom.", "The carriers' medians are weighted by the heat that each mode carries, and that of the free path needn't be the product of the other two. These medians follow whichever modes still carry the heat, so more scattering can raise them.", "Branches are counted from the lowest at each wavevector.", "The phonons' mesh has 250 wavevectors, and a listed mode's share of the heat is that of all its equivalent wavevectors together. The modes nearest Γ also stand for the longer waves that the mesh misses, so their shares, and those of the lowest frequencies, depend on the mesh.", "Tunnelling between branches is in the conductivity, and is left out of the shares of the heat and of the medians.", "An element's sites are numbered in the order in which the structure lists them.", "The heat capacity and the diffusivity too are the vibrations' alone.", "The supercells' electrons are smeared by 0.2 eV, which weakens any anomaly that comes from the Fermi surface.", "Wavevectors q are in the reciprocal axes of the conventional cell.", "The remaining notes are on the crystal's structure and ground state.", "r²SCAN+U can choose the wrong magnetic order, or give one to a crystal that really has none."], "caution": "Some of these results are doubtful; see the notes after them.", "values": {"conductivity_W_per_m_K": 3.0, "conductivity_by_axis_W_per_m_K": {"a": 3.1, "b": 3.0, "c": 2.9}, "isotopically_pure_conductivity_W_per_m_K": 3.0, "conductivity_in_100_nm_grains_W_per_m_K": 2.2, "conductivity_by_axis_within_one_100_nm_grain_W_per_m_K": {"a": 2.3, "b": 2.2, "c": 2.1}, "frequency_below_which_heat_is_carried_in_100_nm_grains_cm-1": {"50%": 70, "90%": 322}, "percent_of_heat_by_the_lowest_three_branches_in_100_nm_grains": 58, "lattice_thermal_diffusivity_mm2_per_s": 1.1, "isochoric_heat_capacity_MJ_per_m3_K": 2.74, "heat_carriers": {"median_free_path_nm": 31, "median_speed_km_per_s": 3.6, "median_lifetime_ps": 6.9, "percent_of_heat_capacity_that_carries_half_the_heat": 0.28}, "frequency_below_which_heat_is_carried_cm-1": {"50%": 56, "90%": 232}, "percent_of_heat_by_frequency_cm-1": {"0 to 50": 45, "50 to 100": 31, "100 to 150": 9, "150 to 200": 4, "200 to 250": 3, "250 to 300": 2, "300 to 350": 1, "350 to 400": 2, "over 400": 5}, "percent_of_heat_by_branch": {"1": 20, "2": 35, "3": 15, "4": 2, "5": 1, "6": 6, "7 to 66": 21}, "modes_that_carry_the_most_heat": [{"branch": 3, "at": "q = (0, 0, 1/5)", "equivalent_wavevectors": 2, "frequency_cm-1": 49, "speed_km_per_s": 7.2, "lifetime_ps": 20, "percent_of_heat": 7.2}, {"branch": 2, "at": "q = (1/5, 0, 0)", "equivalent_wavevectors": 2, "frequency_cm-1": 39, "speed_km_per_s": 3.8, "lifetime_ps": 42, "percent_of_heat": 7.1}, {"branch": 2, "at": "q = (0, 1/5, 0)", "equivalent_wavevectors": 2, "frequency_cm-1": 38, "speed_km_per_s": 3.8, "lifetime_ps": 43, "percent_of_heat": 6.9}, {"branch": 2, "at": "q = (0, 1/5, 1/5)", "equivalent_wavevectors": 4, "frequency_cm-1": 46, "speed_km_per_s": 3.6, "lifetime_ps": 21, "percent_of_heat": 4.9}, {"branch": 2, "at": "q = (1/5, 0, 1/5)", "equivalent_wavevectors": 4, "frequency_cm-1": 45, "speed_km_per_s": 3.6, "lifetime_ps": 18, "percent_of_heat": 4.2}, {"branch": 3, "at": "q = (0, 1/5, 0)", "equivalent_wavevectors": 2, "frequency_cm-1": 67, "speed_km_per_s": 6.8, "lifetime_ps": 7.4, "percent_of_heat": 3.8}, {"branch": 1, "at": "q = (0, 1/5, 1/5)", "equivalent_wavevectors": 4, "frequency_cm-1": 45, "speed_km_per_s": 3.6, "lifetime_ps": 14, "percent_of_heat": 3.2}, {"branch": 3, "at": "q = (1/5, 0, 0)", "equivalent_wavevectors": 2, "frequency_cm-1": 69, "speed_km_per_s": 7.0, "lifetime_ps": 5.0, "percent_of_heat": 2.8}], "heat_capacity_weighted_anharmonic_linewidth_percent_of_frequency": 4.9, "cubic_forces_at_classical_thermal_displacements_percent_of_harmonic": 15, "four_phonon_percent_of_heat_carrying_phonons_scattering": 15, "tunnelling_percent_of_conductivity": 21}, "structure": {"cell": {"a": 7.118, "b": 7.208, "c": 10.143}, "sites": [["Y", "4a", 0, 0, 0], ["Y", "4c", 0.25, 0.25, 0.25], ["Fe", "4d", 0.25, 0.25, 0.75], ["Ru", "4b", 0, 0, 0.5], ["O", "4e", 0, 0.25, 0.1264], ["O", "4e", 0, 0.25, 0.4199], ["O", "4e", 0, 0.25, 0.84], ["O", "16j", 0.2019, 0.0368, 0.625]], "relaxed_in": "r²SCAN+U (U = 2.5 eV on Fe)", "starting_structure": "a guess, made by putting other elements into another crystal's structure, and relaxing or resizing it with learned potentials"}, "ground_state": {"method": "r²SCAN+U", "program": "dft", "energy_above_hull_meV_per_atom": 0, "magnetic_order": "ferrimagnetic"}, "notes_on_the_results": {"notes": ["In r²SCAN+U the crystal has no gap, or one of under 0.1 eV. Heat that electrons carry, which is most of a good metal's, is left out, and so is their scattering of phonons. In our test, InAs, InSb and black phosphorus, whose calculated gaps are under 0.1 eV, came within 13% of their measured conductivities. Cu, TiC and θ-TaN came within 15% of the lattice's part in published calculations that have that scattering, but W was 4 times as high. Al was about 2 to 3.5 times as high as published even without it. TiN, HfN, TaC and NbC, which were checked for their high values, were 4 to 9 times as high as published lattice parts.", "The conductivity would be 19% higher without four-phonon scattering, and unchanged in the relaxation-time approximation.", "Our own correction for the longest sound waves, which phono3py's mesh samples poorly, gives 18% of the conductivity.", "The grains' walls are taken to scatter every phonon. The conductivity in grains includes 0.61 W/(m K) of tunnelling, which was calculated again with the walls' scattering added to the modes' widths. The values by axis within one grain include tunnelling.", "Tunnelling isn't calculated again for the mean values without four-phonon scattering and with one isotope of each element, but is held at 0.61 W/(m K).", "By the fitted force constants, the lowest optical mode at Γ is 73 cm⁻¹, with 98% of its kinetic energy on Y (75% on Y1 and 23% on Y2); and the lowest mode of the waves that double the cell, at q = (0, 1/2, 1/2), is 75 cm⁻¹, with 99% of its kinetic energy on Y (70% on Y2 and 29% on Y1). A mode can be low because its atoms are heavy, so these shares needn't show which atom is held most loosely.", "At 300 K its phonons are strongly damped. Heat then also shifts their frequencies, which is left out, and can change the value by a third or more.", "A separate calculation of its harmonic spectrum, by frozen waves, found no imaginary mode at its own wavevectors.", "The remaining notes are on the crystal's structure and ground state.", "The crystal comes out as a metal with its U, which suits insulators: a U favours moments, and an order of charges or orbitals that would open a gap can be missed.", "The ground state leaves out spin–orbit coupling, which is strong on Ru, and can change or remove the moments, and with them the order and any gap."]}, "run_times": {"this_property": ["Drawing of randomly displaced supercells: 2 s on 4 vCPUs (AMD EPYC).", "r²SCAN+U single point, 68 runs (spin-polarised): from 63 s (88 atoms, 16 k-points) to 8.7 min (110 atoms, 36 k-points) on 16 vCPUs, summing to 3.7 h.", "phono3py and FourPhonon, phonon Boltzmann transport with three-phonon scattering and randomly sampled four-phonon processes, after a fit of force constants to given forces (22 atoms, 250 three-phonon q-points): 4.3 min on 16 vCPUs (AMD EPYC).", "Together these used 61 vCPU-hours."]}}